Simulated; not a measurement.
{"formula": "Sr5In4Sn", "space_group": "P4/mmm", "property": "optical response and colour of a metal", "method": {"name": "r²SCAN", "program": "dft", "known_error": "In our tests on 21 metals, its reflectance near 633 nm missed the measured one by 4 percentage points in the median, but by 19 to 28 in copper, TiN and AuAl₂, and in an earlier test by 38 in VN."}, "notes": ["The spectrum is that of independent particles, without local fields or spin–orbit coupling. The free electrons' damping isn't calculated, but taken as 0.1 eV. The transitions between bands are smeared by 0.1 eV, and their lifetimes, which would smooth peaks and dips, are left out.", "A reflectance is a flat surface's at normal incidence, and the colour is that of its mirror reflection in daylight. They and ε are means over polarisations. The film is free-standing and has that mean ε, and the sunlight is AM1.5G. The sphere is far smaller than the wavelength, and a value for a range is a mean over photon energy. The dip is the lowest clear local minimum from 390 to 750 nm, and its place is only rough.", "The lowest plasmon is taken as the first energy at which ε₁ rises through zero with an ε₂ under 2, or under 5 if that zero is sharp. The strongest peak of energy loss can lie far higher. Over 8 eV ε₁ often grazes zero, so the plasmon can be many eV wide, and another zero could have counted. Its energy hasn't been tested against measurement."], "values": {"unscreened_plasma_energy_of_free_electrons_eV": 4.89, "least_unscreened_plasma_energy_over_polarisations_eV": 3.83, "polarisation_of_plasmon_and_onset": "across c", "lowest_plasmon_eV": 10.32, "interband_onset_eV": null, "reflectance_percent": {"450 nm": 59, "550 nm": 51, "633 nm": 67, "650 nm": 68}, "permittivity_at_633_nm": {"ε1": -8.8, "ε2": 8.8}, "dip_in_reflectance": {"wavelength_nm": 540, "reflectance_percent": 51}, "interband_ε2": {"0.5 eV": 60, "0.75 eV": 25, "1 eV": 18, "1.25 eV": 17, "1.5 eV": 17, "2 eV": 7.9, "3 eV": 5.6, "5 eV": 4.5}, "plasmonic_quality_−ε1/ε2_at_633_nm": 1.0, "colour_CIELAB": {"L*": 79, "a*": 10, "b*": -3, "C*": 11}, "sunlight_absorbed_by_an_opaque_piece_percent": 33, "daylight_through_a_10_nm_film_percent": 42, "width_of_hyperbolic_range_eV": 0.0, "absorption_of_a_small_sphere_in_water_um2_per_um3": {"400 to 700 nm": 30, "700 to 1350 nm": 6.1}, "mean_interband_ε2_from_800_to_2500_nm": 23}, "structure": {"cell": {"a": 4.051, "c": 20.337}, "sites": [["Sr", "1a", 0, 0, 0], ["Sr", "2g", 0, 0, 0.1997], ["Sr", "2g", 0, 0, 0.4008], ["In", "2h", 0.5, 0.5, 0.1021], ["In", "2h", 0.5, 0.5, 0.2963], ["Sn", "1d", 0.5, 0.5, 0.5]], "relaxed_in": "r²SCAN", "starting_structure": "a calculated one from the Alexandria database"}, "ground_state": {"method": "r²SCAN", "program": "dft", "energy_above_hull_meV_per_atom": 75, "magnetic_order": "none"}, "notes_on_the_results": {"notes": ["The free electrons' plasma energy is 4.89 eV (5.3 across c and 3.8 along c). The plasmon is given for light polarised across c, where the crystal conducts best. With the transitions between bands, the lowest plasmon lies at 10.32 eV, where that polarisation's ε₁ rises through zero and ε₂, with the free electrons' part, is 0.37.", "Up to 8 eV, the mean ε₂ of the transitions between bands has local peaks of 10 at 2.5 eV and 5.0 at 5.2 eV. For light polarised across c, the ε₂ of the transitions between bands is already over 1 at 0.3 eV, the lowest energy that is looked at, so no onset is given. A clear window, in which it stays under 1 just above the plasmon, is looked for only where the plasmon lies under 5 eV.", "At 633 nm, depending on the polarisation, it reflects 68% across c and 64% along c, a contrast of 4 points.", "Between 0.5 and 5 eV, a small sphere of it in water absorbs with its most prominent peak at 3.84 eV, where its cross-section for each volume is 94 μm² per μm³ and ε is −2.1 + 3.7i for the polarisation that absorbs most. The sphere's plasmon needs ε₁ near −3.5 and a small ε₂."]}, "run_times": {"this_property": ["r²SCAN single point with independent-particle optics (10 atoms, 256 k-points, 128-point k-mesh for the optics, 176 bands, k·p interpolation between the k-points): 2.3 min on 4 vCPUs (AMD EPYC)."]}}